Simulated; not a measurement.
{"formula": "C4H8Br2N4", "space_group": "P2_1/c", "property": "electric field gradients and quadrupole couplings", "method": {"name": "r²SCAN+rVV10", "program": "dft", "known_error": "In our tests on 74 crystals, 83 quadrupole couplings of various elements lay typically 10% from the measured ones, and within 25% four times in five, though small ones can be far off."}, "notes": ["The gradients are for atoms at rest. Vzz is the tensor's principal value of largest size. A coupling is the size of eQVzz/h, for the isotope's tabulated quadrupole moment Q (Stone, IAEA, INDC(NDS)-0833, 2021). A site's number counts its element's sites in the structure's order.", "Our tests had no ²H, and no ¹⁴N in a molecule. Where water or a CH₃, NH₃ or NH₄ group turns, a measured coupling is an average, and can be far smaller.", "The remaining notes are on the crystal's structure and ground state.", "In a crystal of molecules, the gap in r²SCAN+rVV10 was typically 35 to 45% narrower than by G₀W₀ in our tests."], "caution": "Some of these results are doubtful; see the notes after them.", "structure": {"cell": {"a": 11.517, "b": 5.485, "c": 15.235, "beta": 121.37}, "sites": [["C", "4e", 0.0012, 0.242, 0.1256], ["C", "4e", 0.1477, 0.1939, 0.2061], ["C", "4e", 0.3068, 0.0535, 0.6797], ["C", "4e", 0.3509, 0.174, 0.0974], ["H", "4e", 0.0287, 0.6679, 0.4496], ["H", "4e", 0.0666, 0.6765, 0.3497], ["H", "4e", 0.1607, 0.0016, 0.2282], ["H", "4e", 0.1818, 0.1963, 0.775], ["H", "4e", 0.3069, 0.6091, 0.2196], ["H", "4e", 0.3937, 0.0927, 0.0558], ["H", "4e", 0.4137, 0.6592, 0.0597], ["H", "4e", 0.4578, -0.0198, 0.3675], ["N", "4e", 0.24, 0.2427, 0.1698], ["N", "4e", 0.2666, 0.0689, 0.1189], ["N", "4e", 0.378, 0.0928, 0.6344], ["N", "4e", 0.4656, 0.5795, 0.1315], ["Br", "4e", 0.0381, 0.0931, 0.3974], ["Br", "4e", 0.3244, 0.6912, 0.3919]], "relaxed_in": "r²SCAN+rVV10", "starting_structure": "a measured one from the Crystallography Open Database"}, "values": {"sites": {"C1": {"Vzz_1e21_V_per_m2": 4.78, "asymmetry": 0.32}, "C2": {"Vzz_1e21_V_per_m2": 4.12, "asymmetry": 0.42}, "C3": {"Vzz_1e21_V_per_m2": -2.44, "asymmetry": 0.3}, "C4": {"Vzz_1e21_V_per_m2": -2.97, "asymmetry": 0.13}, "H1": {"Vzz_1e21_V_per_m2": 2.74, "asymmetry": 0.05, "isotope": "2H", "quadrupole_coupling_size_MHz": 0.189, "highest_NQR_line_MHz": 0.144}, "H2": {"Vzz_1e21_V_per_m2": 2.63, "asymmetry": 0.04, "isotope": "2H", "quadrupole_coupling_size_MHz": 0.182, "highest_NQR_line_MHz": 0.138}, "H3": {"Vzz_1e21_V_per_m2": 2.56, "asymmetry": 0.1, "isotope": "2H", "quadrupole_coupling_size_MHz": 0.177, "highest_NQR_line_MHz": 0.137}, "H4": {"Vzz_1e21_V_per_m2": 2.55, "asymmetry": 0.08, "isotope": "2H", "quadrupole_coupling_size_MHz": 0.176, "highest_NQR_line_MHz": 0.136}, "H5": {"Vzz_1e21_V_per_m2": 2.72, "asymmetry": 0.1, "isotope": "2H", "quadrupole_coupling_size_MHz": 0.188, "highest_NQR_line_MHz": 0.146}, "H6": {"Vzz_1e21_V_per_m2": 2.67, "asymmetry": 0.1, "isotope": "2H", "quadrupole_coupling_size_MHz": 0.185, "highest_NQR_line_MHz": 0.143}, "H7": {"Vzz_1e21_V_per_m2": 2.95, "asymmetry": 0.19, "isotope": "2H", "quadrupole_coupling_size_MHz": 0.204, "highest_NQR_line_MHz": 0.162}, "H8": {"Vzz_1e21_V_per_m2": 2.96, "asymmetry": 0.2, "isotope": "2H", "quadrupole_coupling_size_MHz": 0.205, "highest_NQR_line_MHz": 0.164}, "N1": {"Vzz_1e21_V_per_m2": -5.49, "asymmetry": 0.78, "isotope": "14N", "quadrupole_coupling_size_MHz": 2.71, "highest_NQR_line_MHz": 2.56}, "N2": {"Vzz_1e21_V_per_m2": -8.97, "asymmetry": 0.79, "isotope": "14N", "quadrupole_coupling_size_MHz": 4.43, "highest_NQR_line_MHz": 4.2}, "N3": {"Vzz_1e21_V_per_m2": -5.61, "asymmetry": 0.6, "isotope": "14N", "quadrupole_coupling_size_MHz": 2.77, "highest_NQR_line_MHz": 2.49}, "N4": {"Vzz_1e21_V_per_m2": 12.4, "asymmetry": 0.94, "isotope": "14N", "quadrupole_coupling_size_MHz": 6.12, "highest_NQR_line_MHz": 6.03}, "Br1": {"Vzz_1e21_V_per_m2": 71.2, "asymmetry": 0.02, "Vzz_axis": "towards a neighbouring C", "isotope": "79Br", "quadrupole_coupling_size_MHz": 532, "highest_NQR_line_MHz": 266}, "Br2": {"Vzz_1e21_V_per_m2": -4.74, "asymmetry": 0.63, "Vzz_axis": "at 89° to the line to its nearest atom, an H", "isotope": "79Br", "quadrupole_coupling_size_MHz": 35.3, "highest_NQR_line_MHz": 18.8}}}, "ground_state": {"method": "r²SCAN+rVV10", "program": "dft", "energy_above_hull_meV_per_atom": 334, "magnetic_order": "none"}, "notes_on_the_results": {"notes": ["By Löwdin's projections, Br1's p orbital along the axis of Vzz holds 1.24 electrons, and the two across it 1.97 each on average; Br2's p orbital along the axis of Vzz holds 1.94 electrons, and the two across it 1.88 each on average. These counts move charge from anions to cations, so they compare only between sites with like neighbours, and to about 0.03 electron. In our tests such counts followed large changes of a gradient, but not always those of about 10%.", "Where the asymmetry is near 1, Vzz's sign and axis say little."]}, "run_times": {"this_property": ["r²SCAN+rVV10 single point with electric field gradients (72 atoms, 48 k-points): 40 s on 16 vCPUs (Intel Xeon).", "r²SCAN+rVV10 single point (72 atoms, 48 k-points): 55 s on 16 vCPUs (Intel Xeon).", "Together these used 25 vCPU-minutes."]}}